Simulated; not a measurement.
{"formula": "KCuZrS3", "space_group": "Cmcm", "property": "point defect", "of": {"defect": "Cu on Zr's site"}, "method": {"name": "HSE06 supercell at one k-point, with the atoms held where r²SCAN left them after a search in PBEsol, and corrected for its size", "program": "VASP 6.6.1, with our DFT code for the band gap and the permittivities, and pydefect 0.10.1 for the correction"}, "notes": ["Charges from +1 to −3 were calculated, in a supercell of 60 atoms whose images lie 9.8 Å apart. There, at one mean-value k-point, away from Γ, VASP relaxed 17 defect structures with PBEsol, and then, with r²SCAN, the best at each charge that the defect held. A relaxation stops, often at its first step in the second functional, once it is predicted to gain under 4 meV more in the first or 8 meV in the second, and that gain is counted. One that runs out of steps may have up to 50 meV left. The size correction (after Kumagai and Oba) uses a static permittivity of 7 to 56 by axis.", "VASP then ran HSE06 on four of the defect's structures and on the perfect cell, with the atoms held. Those are the states that were stable in r²SCAN or might become so, with any other spin that lay lowest in PBEsol but that neither of the two could hold, and the hybrid hasn't tested any other charge. The valence-band top is the perfect cell's highest level, moved by r²SCAN's step from its k-point to the true top, and the gap of 1.5 eV is HSE06's by our DFT code.", "Where Cu has a partly filled d or f shell, its levels are less sure, since its structures and spins come from semilocal functionals, and a hybrid too can misplace such a shell.", "Only the nearest neighbours are listed, so longer bonds may be left out.", "The remaining notes are on the crystal's structure and ground state.", "r²SCAN puts Cu's and Ag's filled d levels too high, so such a compound's gap is typically 0.6 to 1.1 eV too narrow, and can close."], "caution": "Some of these results are doubtful; see the notes after them.", "structure": {"cell": {"a": 3.753, "b": 14.108, "c": 9.807}, "sites": [["K", "4c", 0, 0.2557, 0.25], ["Cu", "4c", 0, 0.5342, 0.25], ["Zr", "4a", 0, 0, 0], ["S", "4c", 0, 0.9368, 0.25], ["S", "8f", 0, 0.379, 0.5544]], "relaxed_in": "r²SCAN", "starting_structure": "a calculated one from the Materials Project"}, "values": {"host_band_gap_eV": 1.49, "stable_charges": null, "transition_levels": [{"charges": "0/-1", "above_valence_band_eV": null, "below_conduction_band_eV": null}, {"charges": "-1/-2", "above_valence_band_eV": null, "below_conduction_band_eV": null}, {"charges": "-2/-3", "above_valence_band_eV": null, "below_conduction_band_eV": null}]}, "ground_state": {"method": "r²SCAN", "program": "our DFT code", "energy_above_hull_meV_per_atom": 0, "magnetic_order": "none"}, "notes_on_the_results": {"notes": ["The study in r²SCAN has these doubts. At a charge of −2 the search missed a lower structure, that of the next charge, so its energy and levels aren't settled. That charge may be the lowest in mid-gap, so the energy there isn't settled. The hybrid ran only on its structures, so a level beside a charge of −2 isn't settled here either.", "As the Fermi level rises through the gap, the defect's charge seems to go from 0 to −1, then −2, then −3. (0/−1) isn't settled: at a charge of 0, its hole might trap itself in so polar a crystal, and no distortion that would trap it was calculated. (−1/−2) isn't settled, and came out 0.07 eV above the valence-band top and 1.41 eV below the conduction-band bottom. (−2/−3) isn't settled, and came out 0.74 eV above the valence-band top and 0.75 eV below the conduction-band bottom. It isn't known whether the defect can turn positive.", "Counting from the valence-band top, the study from r²SCAN's energies, in the same gap, has (0/−1) not settled; (−1/−2) at 0.53 eV; (−2/−3) at 0.80 eV. Not all of that study's levels are settled.", "At a charge of −3, it has 3 S at 2.23 to 2.26 Å, where Zr had 6 S at 2.60 Å and 4 Cu at 3.13 Å (of which 4 Cu are now 3.41 to 3.44 Å away and 3 S are now 3.49 to 3.75 Å away), and lies 1.3 Å off the site. At a charge of −2, with one unpaired electron and 51% of the atoms' spin on one Cu, it has 6 S at 2.50 to 2.67 Å and 4 Cu at 3.17 to 3.21 Å, where Zr had 6 S at 2.60 Å and 4 Cu at 3.13 Å. At a charge of −1, it has 6 S at 2.43 to 2.68 Å and 4 Cu at 3.17 Å, where Zr had 6 S at 2.60 Å and 4 Cu at 3.13 Å."], "on_the_method": {"known_error": "This sort of defect wasn't checked systematically, but donors' levels deeper than 0.1 eV were 0.3 eV from measured ones on average, and anion vacancies' 0.5 eV."}}, "run_times": {"this_property": ["Our DFT code, r²SCAN single point (12 atoms, 48 k-points): 14 s on 4 vCPUs (Intel Xeon Platinum 8375C).", "Our DFT code, HSE06 single point with band energies (12 atoms, 81 k-points, bands at 2 k-points): 2.0 min on 16 vCPUs (Intel Xeon).", "Our DFT code, r²SCAN single point with band energies (12 atoms, 80 k-points, bands at 4 k-points): 18 s on 4 vCPUs (Intel Xeon).", "Our DFT code, r²SCAN DFPT Γ-point phonons, permittivity and Born charges with their ground state (12 atoms, 120 k-points, 675-point k-mesh for the density and further k-points of its own for the field's response): 2.8 min on 16 vCPUs (AMD EPYC).", "pydefect, finite-size charge corrections, 26 runs: 2 to 5 s each on 4 vCPUs, summing to 78 s.", "Its runs, timed or not, include those on the perfect crystal, and the semilocal search for the defect's structures."]}}